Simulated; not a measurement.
{"formula": "C8HN4O2Rb", "space_group": "P2_1/c", "property": "surface energy and band edges", "of": {"face": "(1 0 0)", "termination": "half a plane of OH, with half a plane of RbCN2 at 0.44 Å, half a plane of CN at 0.90 Å, half a plane of C at 1.13 Å, half a plane of CO at 1.28 Å, half a plane of CN at 1.40 Å, half a plane of C at 1.55 Å, half a plane of C at 2.09 Å, half a plane of CN at 2.24 Å, half a plane of CO at 2.36 Å, half a plane of C at 2.52 Å, half a plane of CN at 2.74 Å, half a plane of RbCN2 at 3.20 Å, half a plane of OH at 3.64 Å and OH at 4.08 Å beneath it as cut"}, "method": {"name": "r²SCAN+rVV10 on a slab, with HSE06 for the band edges that are marked so", "program": "dft", "known_error": "In our tests on ten faces, ionisation energies were on average 0.4 eV off in HSE06 and 0.8 in r²SCAN, and up to 1.1 and 1.7 too low (MgO), and seven faces' affinities 0.3 and 0.4 eV off on average, and up to 0.9 and 1.2; the surface energy is untested."}, "notes": ["The cut isn't flat, but goes round some atoms.", "The cut breaks 5.8 Rb–N (3.06 to 3.14 Å) and 1.9 Rb–O (2.91 Å) bonds per nm², besides 1.9 H···O (2.19 Å) hydrogen bonds, for the two new faces together.", "The slab is bare and stoichiometric. A learned potential (PET-OMat) chose its cut and starting positions, from which r²SCAN+rVV10 relaxed it, with its middle held. A reconstruction may have been missed.", "The remaining notes are on the crystal's structure and ground state.", "The gap in r²SCAN+rVV10 is typically 20 to 30% too narrow, by our tests."], "values": {"surface_energy_J_per_m2": 0.22, "ionisation_energy_eV": 5.54, "electron_affinity_eV": 3.96, "ionisation_energy_hse06_eV": 5.86, "electron_affinity_hse06_eV": 3.65, "gap_at_face_eV": 1.59, "tensile_surface_stress_averaged_over_directions_N_per_m": 0.1, "outer_atoms_move_out_from_slab_middle_A": {"H": -0.03, "O": 0.1}}, "structure": {"cell": {"a": 4.106, "b": 9.547, "c": 21.549, "beta": 96.1}, "sites": [["Rb", "4e", 0.1523, 0.11, 0.402], ["C", "4e", 0.1652, 0.1176, 0.2204], ["C", "4e", 0.275, 0.5157, 0.4375], ["C", "4e", 0.317, 0.2076, 0.6564], ["C", "4e", 0.3338, 0.7381, 0.9576], ["C", "4e", 0.3381, 0.0523, 0.1724], ["C", "4e", 0.3739, 0.5925, 0.6694], ["C", "4e", 0.396, 0.6464, 0.4198], ["C", "4e", 0.4336, 0.1551, 0.1324], ["O", "4e", 0.0452, 0.0616, 0.2635], ["O", "4e", 0.3615, 0.092, 0.6352], ["N", "4e", 0.1539, 0.2384, 0.7069], ["N", "4e", 0.1742, 0.093, 0.9498], ["N", "4e", 0.2727, 0.6485, 0.9909], ["N", "4e", 0.3965, 0.7137, 0.6679], ["H", "4e", 0.0626, 0.1625, 0.7333]], "relaxed_in": "r²SCAN+rVV10", "starting_structure": "a measured one from the Crystallography Open Database", "slab": {"atoms": 320, "thickness_A": 20.4, "surface_cell": {"a": 9.55, "b": 21.55, "gamma": 90.0}}}, "ground_state": {"method": "r²SCAN+rVV10", "program": "dft", "energy_above_hull_meV_per_atom": 286, "magnetic_order": "none"}, "notes_on_the_results": {"notes": ["Another cut of this face gives 0.19 J/m²."]}, "run_times": {"this_property": ["The learned potential PET-OMat, first guess at the structure, which DFT may not use (64 atoms): 17 s on 4 vCPUs (Intel Xeon).", "The learned potential PET-OMat, screening and relaxations of candidate slabs, 6 runs: from 11 s (at most 128 atoms) to 40 min (at most 200 atoms, 7 faces) on 16 vCPUs (AMD EPYC), summing to 86 min.", "r²SCAN+rVV10 relaxation in a fixed cell, 8 runs (cell with vacuum): from 61 s (64 atoms, 8 k-points, 19 steps) to 4.8 min (192 atoms, 2 k-points, 24 steps) on 16 vCPUs, summing to 22 min.", "r²SCAN+rVV10 single point, 15 runs: from 8 s (64 atoms, 6 k-points, cell with vacuum) to 3.2 min (320 atoms, 3 k-points, cell with vacuum) on 16 vCPUs, summing to 13 min.", "r²SCAN+rVV10 single point with band energies, 6 runs: from 8 s (64 atoms, 18 k-points, bands at 1 k-point) to 4.1 min (320 atoms, 3 k-points, bands at 9 k-points, cell with vacuum) on 16 vCPUs (AMD EPYC), summing to 13 min.", "HSE06 single point with band energies (64 atoms, 15 k-points, bands at 1 k-point): 82 s on 32 vCPUs (Intel Xeon).", "HSE06 single point, 4 runs (cell with vacuum): from 52 s (64 atoms, 6 k-points) to 11 min (192 atoms, 2 k-points) on 16 vCPUs, summing to 28 min.", "Together these used 44 vCPU-hours.", "These runs were for 4 cuts of its faces together."]}}